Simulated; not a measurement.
{"formula": "BiInO2", "space_group": "P6_3/mmc", "property": "lattice thermal conductivity", "of": {"temperature_K": 300}, "method": {"name": "harmonic phonons by finite displacements in r²SCAN", "program": "Our DFT code for the forces and phonopy 4.13 for the interpolation, with our own scripts for the force constants and sums", "known_error": "In our tests of r²SCAN, 11 of 136 crystals with a measured structure had an imaginary mode, and in 7 crystals whose lowest mode was at 20i to 73i cm⁻¹, VASP's lay within 9 cm⁻¹ of it."}, "notes": ["The electrons are smeared by 0.15 eV, which weakens any anomaly that comes from the Fermi surface.", "In a metal an imaginary mode can depend on the functional: in our test on a compound without moments, one of about 70i cm⁻¹ in r²SCAN was a real 75 in PBEsol.", "The k-points can move a metal's low modes far: in our tests a denser mesh raised one by half in one metal, and made a large imaginary one real in another.", "The vibrations are calculated without spin–orbit coupling, which can shift them with such heavy atoms."], "caution": "Some of these results are doubtful; see the notes after them.", "structure": {"cell": {"a": 3.347, "c": 13.818}, "sites": [["Bi", "2c", "1/3", "2/3", 0.25], ["In", "2a", 0, 0, 0], ["O", "4f", "1/3", "2/3", 0.0779]], "relaxed_in": "r²SCAN", "starting_structure": "a calculated one from the Alexandria database"}, "values": {"conductivity_W_per_m_K": null}, "ground_state": {"method": "r²SCAN", "program": "our DFT code", "energy_above_hull_meV_per_atom": 67, "magnetic_order": "none"}, "notes_on_the_results": {"notes": ["No conductivity was calculated, since the Boltzmann equation needs every phonon to be real.", "The imaginary modes weren't calculated again with more k-points, although too few can make one where the bands are steep.", "There are imaginary modes at 2 of the 4 wavevectors that were calculated. The lowest calculated mode is 50i cm⁻¹ at M. It has 100% of its kinetic energy on Bi, and moves the atoms mostly perpendicular to c. Bi moves furthest. So the crystal, as calculated, would distort at 0 K, unless zero-point motion prevents it. Heat can make such a structure stable, which harmonic phonons can't show.", "The remaining notes are on the crystal's structure and ground state.", "Spin–orbit coupling takes the ground state's density of states at the Fermi level from 0.13 to 0.16 per eV per atom."]}, "run_times": {"this_property": ["Our DFT code, r²SCAN single point (8 atoms, 1,024 k-points): 14 s on 4 vCPUs (AMD EPYC).", "Our DFT code, r²SCAN single point, 17 runs: from 25 s (8 atoms, 1,024 k-points) to 56 s (16 atoms, 512 k-points) on 16 vCPUs, summing to 12 min.", "phonopy, phonon spectrum and thermal properties from given force constants (8 atoms): 1 s on 4 vCPUs (AMD EPYC).", "phonopy, phonon density of states from given force constants (8 atoms): 2 s on 4 vCPUs (AMD EPYC).", "Together these used 3.1 vCPU-hours."]}}